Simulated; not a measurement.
{"formula": "Cu2BeSnS4", "space_group": "I-42m", "property": "point defect", "of": {"defect": "Fe on Sn's site"}, "method": {"name": "HSE06 supercell at one k-point, with the atoms held where r²SCAN left them after a search in PBEsol, and corrected for its size", "program": "VASP 6.6.1, with our DFT code for the band gap and the permittivities, our DFT code for the step to the valence-band top, and pydefect 0.10.1 for the correction", "known_error": "Twelve levels of V to Ni in five semiconductors, none an oxide or halide, lay 0.2 eV too near the valence band on average and up to 0.75. Any check of this hybrid's levels against measurement, here or in the notes, used r²SCAN's step from the supercell's highest filled level to the valence-band top. None was repeated with the hybrid's own step, which is used here. That step is calculated in our DFT code, and is taken to be the same in VASP."}, "notes": ["Charges from +2 to −4 were calculated, in a supercell of 48 atoms whose images lie 9.9 Å apart. There, at one mean-value k-point, away from Γ, VASP relaxed 33 defect structures with PBEsol, and then, with r²SCAN, the best at each charge that the defect held. A relaxation stops, often at its first step in the second functional, once it is predicted to gain under 4 meV more in the first or 8 meV in the second, and that gain is counted. One that runs out of steps may have up to 50 meV left. The size correction (after Kumagai and Oba) uses a static permittivity of 9.6 to 10.8 by axis, from our DFT code's perturbation theory with r²SCAN. That functional gives this crystal a direct gap of only 0.34 eV, so the permittivity is a rough one, from a coarse k-mesh that avoids the points of high symmetry.", "Only the nearest neighbours are listed, so longer bonds may be left out.", "The remaining notes are on the crystal's structure and ground state.", "r²SCAN puts Cu's and Ag's filled d levels too high, so such a compound's gap is typically 0.6 to 1.1 eV too narrow, and can close."], "caution": "Some of these results are doubtful; see the notes after them.", "values": {"host_band_gap_eV": 1.16, "stable_charges": [0, -1, -2], "transition_levels": [{"charges": "0/-1", "above_valence_band_eV": null, "below_conduction_band_eV": null}, {"charges": "-1/-2", "above_valence_band_eV": 1.13, "below_conduction_band_eV": 0.03}]}, "structure": {"cell": {"a": 5.23, "c": 10.712}, "sites": [["Cu", "4d", 0, 0.5, 0.25], ["Be", "2a", 0, 0, 0], ["Sn", "2b", 0, 0, 0.5], ["S", "8i", 0.2243, 0.2243, 0.1255]], "relaxed_in": "r²SCAN", "starting_structure": "a calculated one, made by putting other elements into a structure from the Materials Project or the Crystallography Open Database and relaxing it with the learned potential PET-OMat"}, "ground_state": {"method": "r²SCAN", "program": "our DFT code", "energy_above_hull_meV_per_atom": 26, "magnetic_order": "none"}, "notes_on_the_results": {"notes": ["VASP then ran HSE06 on five of the defect's structures and on the perfect cell, with the atoms held. Those are the states that were stable in r²SCAN or might become so, with any other spin that lay lowest in PBEsol but that neither of the two could hold, and the hybrid hasn't tested any other charge. The valence-band top is the perfect cell's highest level, moved by HSE06's own step from its k-point to the true top, and the gap of 1.2 eV is HSE06's by our DFT code. These values leave out spin–orbit coupling, which hardly changes the ground state's gap. The step from the perfect cell's highest filled level to the valence-band top is 0.36 eV, by two HSE06 runs in our DFT code on r²SCAN's structures: the perfect supercell at its one k-point, and the crystal's own cell on a k-mesh. Having only one k-point shifts that level, usually downwards through the exact exchange, and counting the step from it cancels that error.", "A carrier that is widely spread in r²SCAN isn't shown to be localised in the hybrid. In so small a cell its exchange with itself and the size correction then make its level too deep, so that isn't settled. In our tests such acceptors came out 0.15 to 0.35 eV deeper than measured.", "As the Fermi level rises through the gap, the defect's charge goes from 0 to −1, then −2. (0/−1) isn't settled, and came out 0.10 eV above the valence-band top and 1.05 eV below the conduction-band bottom. (−1/−2) lies 1.13 eV above the valence-band top and 0.03 eV below the conduction-band bottom. No positive state was found to be stable in the gap.", "Counting from the valence-band top, the study from r²SCAN's energies, in the same gap, has (0/−1) not settled.", "At a charge of −2, with four unpaired electrons and 94% of the atoms' spin on one Fe, it has 4 S at 2.35 Å, where Sn had 4 S at 2.44 Å. At a charge of −1, with five unpaired electrons and 84% of the atoms' spin on one Fe, it has 4 S at 2.31 Å, where Sn had 4 S at 2.44 Å. At a charge of 0, with four unpaired electrons and 80% of the atoms' spin on one Fe, it has 4 S at 2.30 Å, where Sn had 4 S at 2.44 Å.", "Where Fe has a partly filled d or f shell, its levels are less sure, since its structures and spins come from semilocal functionals, and a hybrid too can misplace such a shell. That near the conduction-band bottom, and at so high a charge, (−1/−2) may not lie in the gap at all, given the error of the correction for the cell's size."]}, "run_times": {"this_property": ["Our DFT code, HSE06 single point with band energies (8 atoms, 5×5×5 k-mesh, bands at 1 k-point): 39 s on 16 vCPUs (AMD EPYC).", "Our DFT code, r²SCAN single point with band energies (8 atoms, 147 k-points, bands at 4 k-points): 9 s on 4 vCPUs (AMD EPYC).", "Our DFT code, r²SCAN DFPT permittivity and Born charges with their ground state (8 atoms, 75 k-points): 4.8 min on 4 vCPUs (AMD EPYC).", "Our DFT code, r²SCAN DFPT Γ-point phonons with their ground state (8 atoms, 75 k-points): 15 min on 4 vCPUs (AMD EPYC).", "pydefect, finite-size charge corrections, 39 runs: 2 to 3 s each on 4 vCPUs (AMD EPYC), summing to 83 s.", "Our DFT code, HSE06 single point of the perfect supercell for the step to the valence-band top (48 atoms, 1 k-point): 20 s on 16 vCPUs (Intel Xeon).", "Our DFT code, HSE06 single point with band edges for the step to the valence-band top (8 atoms, 180 k-points): 10 s on 16 vCPUs (Intel Xeon).", "Its runs, timed or not, include those on the perfect crystal, and the semilocal search for the defect's structures."]}}